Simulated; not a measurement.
{"formula": "YRhPtIn", "space_group": "F-43m", "property": "relaxed structure and formation energy", "method": {"name": "r²SCAN", "program": "our DFT code", "known_error": "On alloys and other crystals with few anions or none in our tests, it missed measured formation enthalpies by 0.05 eV per atom and volumes by 1.5% on average. Its competing phases and elements may have used any of our builds. Put on one zero, their energies agreed within 0.13 meV per atom in nine of ten, but about one magnetic run in fifty ended in another state."}, "notes": ["A learned potential took the relaxation's first steps, and DFT finished it. No distortion of lower symmetry was looked for, except any that an order of spins or orbitals brings, so the crystal may be unstable against one.", "The values with spin–orbit coupling rest on a further run, with no atom moved. All the others leave it out. In our tests on six compounds, our DFT code and VASP differed by 0.01 eV per atom on average in the coupling's effect on the formation energy.", "The hull is built from a list of measured and predicted phases of these elements, in the same method. Most of those were relaxed by a learned potential and then loosely by DFT, which in a few left the potential's cell as it was.", "In our tests the cohesive energies of 22 transition metals missed by 0.4 eV per atom on average, and a compound carries its elements' errors in proportion.", "The states at the Fermi level are averaged over about 0.1 eV.", "The formation energy is relative to hcp Y (ferromagnetic in r²SCAN, unlike the real metal; the moments lower that metal by about 40 meV per Y atom), fcc Rh, fcc Pt and tetragonal In.", "Our list of phases has no other structure of this formula, so none was compared."], "values": {"formation_energy_eV_per_atom": -0.863, "energy_above_hull_meV_per_atom": 87, "cohesive_energy_eV_per_atom": 5.27, "band_gap_eV": 0.0, "states_at_fermi_level_per_eV_per_atom": 0.67, "unenhanced_sommerfeld_coefficient_mJ_per_K2_per_mol_of_atoms": 1.58, "density_g_per_cm3": 11.17, "volume_Å3_per_atom": 18.64, "magnetic_order": "none", "formation_energy_with_spin_orbit_eV_per_atom": -0.846, "band_gap_with_spin_orbit_eV": 0.0, "states_at_fermi_level_with_spin_orbit_per_eV_per_atom": 0.66, "dimensions_of_bonding": 3, "is_polar": false, "nearest_neighbours_Å": {"Pt–In": 2.89, "Rh–In": 2.89, "Y–Rh": 2.89}, "neighbours": {"Y": "4 Rh at 2.89 Å, 4 Pt at 2.89 Å and 6 In at 3.34 Å", "Rh": "4 Y at 2.89 Å, 4 In at 2.89 Å and 6 Pt at 3.34 Å", "Pt": "4 In at 2.89 Å, 4 Y at 2.89 Å and 6 Rh at 3.34 Å", "In": "4 Rh at 2.89 Å, 4 Pt at 2.89 Å and 6 Y at 3.34 Å"}, "lowest_mixture_of_other_formulas": [{"formula": "YRh4In3", "space_group": "P4/mmm", "share_of_atoms": 0.5, "formation_energy_eV_per_atom": -0.684, "structure_is_by_analogy": true}, {"formula": "Y3Pt4", "space_group": "R-3", "share_of_atoms": 0.219, "formation_energy_eV_per_atom": -1.296, "structure_is_by_analogy": true}, {"formula": "YPtIn", "space_group": "P-62m", "share_of_atoms": 0.188, "formation_energy_eV_per_atom": -1.126, "structure_is_from": "the Materials Project"}, {"formula": "YPt2", "space_group": "Cmcm", "share_of_atoms": 0.094, "formation_energy_eV_per_atom": -1.216, "structure_is_from": "our own calculations"}], "energy_above_that_mixture_meV_per_atom": 87}, "structure": {"cell": {"a": 6.681}, "sites": [["Y", "4a", 0, 0, 0], ["Rh", "4c", 0.25, 0.25, 0.25], ["Pt", "4d", 0.75, 0.75, 0.75], ["In", "4b", 0.5, 0.5, 0.5]], "relaxed_in": "r²SCAN", "before_relaxation": {"source": "a calculated one from the Alexandria database", "space_group": "F-43m", "cell": {"a": 6.735}, "sites": [["Y", "4a", 0, 0, 0], ["Rh", "4c", 0.25, 0.25, 0.25], ["Pt", "4d", 0.75, 0.75, 0.75], ["In", "4b", 0.5, 0.5, 0.5]]}}, "notes_on_the_results": {"notes": ["The YPt₂ in the mixture lies 45 meV per atom below a measured form, which is in space group Fd-3m (COD 2310882).", "No lower state came from starting with parallel or opposed spins."]}, "run_times": {"relaxation_and_ground_state": ["The learned potential PET-MAD, first guess at the structure, which DFT may not use (4 atoms): 13 s on 4 vCPUs (AMD EPYC).", "Our DFT code, r²SCAN single point, 8 runs: from 5 s (4 atoms, 432 k-points, light settings) to 18 s (8 atoms, 256 k-points, spin-polarised, light settings) on 4 vCPUs, summing to 69 s.", "Our DFT code, r²SCAN relaxation, 2 runs (4 atoms, 4 steps): 7 s (8×8×8 k-mesh) and 17 s (14×14×14 k-mesh) on 4 vCPUs.", "Our DFT code, r²SCAN single point with band energies (4 atoms, 9×9×9 k-mesh, bands at 108 k-points): 8 s on 4 vCPUs (AMD EPYC).", "Our DFT code, r²SCAN single point with density of states (4 atoms, 12×12×12 k-mesh): 9 s on 4 vCPUs (Intel Xeon).", "Our DFT code, r²SCAN+SOC single point with density of states (4 atoms, 12×12×12 k-mesh): 13 s on 16 vCPUs (AMD EPYC).", "Together these used 12 vCPU-minutes."]}}